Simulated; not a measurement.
{"subject": "Segregation of N as an interstitial to the coincidence interface of Si-terminated CoSi2(111) with two sheets of graphene", "series": ["Guests as interstitials at the coincidence interface of Si-terminated CoSi2(111) with two sheets of graphene, in which the guest changes", "N as an interstitial at the interfaces of CoSi2 (fluorite), in which the other material or the faces that meet changes"], "method": "Plane-wave PAW r²SCAN+rVV10, at a cutoff of 510 eV, with no spin–orbit coupling, zero-point energy or entropy. The periodic cell has 192 sites and one guest for every 1.10 nm² of the interface, 11.3 Å from its images. Its size is fixed, and its second interface, whose atoms are held, is 13.9 Å away across the CoSi2. The learned potential PET-MAD proposed forms at the interface from 63 starts. r²SCAN+rVV10 relaxed 7 of those forms, mostly the likeliest to be lowest. The perfect crystal, in a cell of 96 sites, was searched likewise. The potential also started the guest on the host's sites, with that atom pushed into a hole or onto the face, and in further holes. Forms that DFT found lower from those are included. Throughout, the perfect crystal included, the guest is an added atom. It may prefer another sort of site, which isn't compared here. A guest beside a vacancy wasn't tried, and a large one may lie lower there. Nor was it tried on the sites of the C or inside that, where it may lie lower. Relaxations ran to 0.015 eV/Å, looser than the program's default, on 4 k-points with a Gaussian smearing of 0.25 eV. Each energy is a single point on 27 k-points, at a smearing of 0.15 eV, with a search for lower electronic states, extrapolated to no smearing. In those the program solves a few k-points and interpolates to the rest, which isn't its default, and the search's trials take a coarser mesh. The other cells' meshes are about as dense. The other methods are such single points on r²SCAN+rVV10's lowest structures, scaled to their own volume of CoSi2: rev-vdW-DF2 (480 eV, lengths × 1.0081) and RPBE+D4 (480 eV, lengths × 0.994). Neighbours are an element's atoms up to 1.25 times as far as its nearest. A segregation energy is a form's energy less that of the guest's lowest form in the perfect crystal, so a negative one means that the interface binds it. The perfect crystal's lowest form was also relaxed in r²SCAN in a cell of 324 sites. That changes its lowest energy by -0.11 eV in r²SCAN, and the segregation energies count from there. r²SCAN+rVV10, rev-vdW-DF2 and RPBE+D4 take r²SCAN's change. Whether the guest would dissolve or precipitate isn't tested.", "known_errors": "In our tests on 6 cases at interfaces, twice the area moved the lowest segregation energy by 0.04 eV on average (8% of the mean size, and at most 0.11 eV), and the change in the work of separation by 0.07 eV on average (8% of the mean size, and at most 0.18 eV). Harder searches on other potentials found a form over 0.05 eV lower, in the bulk or at the interface, in none of 20 random cases, and on the faces in 4 of 20. None of those tests had a compound wire or SiO2. An added guest in a conducting compound has many forms. ", "lab_check": "Too few measurements could be compared to pass or fail our segregation energies at interfaces. Against the only one, a loosely measured enthalpy at Al's interface with Al₂O₃, r²SCAN bound the guest too weakly, by 57% of the measured size.", "clean_interface": {"method": "r²SCAN+rVV10", "surface_cells_of_wire_and_partner": [3, 7], "angle_between_their_shortest_lattice_vectors_deg": 10.9, "wire_strain_percent": 0, "partner_principal_strains_percent": [0.1, 0.1], "wire_thickness_A": 13.9, "partner_thickness_A": 6.7, "wire_atoms_in_a_full_layer": 27, "wire_atoms_added_at_the_interface": 0, "wires_outer_layers": [{"atoms": 27, "spacing_from_the_partners_first_layer_A": 4.1}], "pairs_across_the_interface": {"Co-C": {"shortest_A": 4.15}, "Si-C": {"shortest_A": 3.4}}, "a_layer_of_the_wire": "It has 3 planes, over which its values are means. The outermost plane is 3.41 Å from the partner's first layer.", "work_of_separation_J_m2": 0.4, "work_of_parting_one_layer_within_the_wire_J_m2": 3.67, "found_by": "learned potentials' searches over translations and the number of the wire's formula units, with the lowest forms relaxed in r²SCAN+rVV10. The orientation and termination were chosen, and the interface was kept sharp."}, "in_the_perfect_crystal": [{"form": "near a site of Co, whose atom it has pushed into a hole", "r²SCAN+rVV10": {"site_without_the_guest": {"neighbours": "8 Si at a mean 2.30 Å", "Voronoi_volume_A3": 10.5}, "guest_to_the_pushed_atom_A": 3.37, "guest_off_that_site_A": 0.84, "guest_to_neighbours_A": {"Si": [1.92, 1.92, 1.92, 1.93]}, "guest_Voronoi_volume_A3": 11.2, "largest_move_of_the_host_but_for_the_pushed_atom_A": 0.17, "guest_Bader_charge_e": -2.34, "guest_Hirshfeld_moment_muB": 0.0}, "rev-vdW-DF2": {"guest_Hirshfeld_moment_muB": 0.0}, "RPBE+D4": {"guest_Hirshfeld_moment_muB": 0.0}}, {"form": "interstitial", "r²SCAN+rVV10": {"nearest_site_of_the_clean_cell_A": 1.33, "guest_to_neighbours_A": {"Si": [1.65, 1.65], "Co": [1.91, 1.91]}, "guest_Voronoi_volume_A3": 10.2, "largest_move_of_the_host_A": 0.33, "guest_Bader_charge_e": -2.15, "guest_Hirshfeld_moment_muB": 0.0, "above_the_lowest_eV": 0.25}}], "at_the_interface": [{"form": "near a site of Co, whose atom it has pushed into a hole, 1.3 Å from the plane", "such_places_per_nm2": 8.2, "r²SCAN+rVV10": {"site_without_the_guest": {"neighbours": "7 Si at a mean 2.28 Å", "Voronoi_volume_A3": 12.6}, "guest_to_the_pushed_atom_A": 3.43, "guest_off_that_site_A": 1.1, "guest_to_neighbours_A": {"Si": [1.84, 1.84, 1.84]}, "guest_Voronoi_volume_A3": 13.1, "largest_move_of_the_host_but_for_the_pushed_atom_A": 0.41, "guest_Bader_charge_e": -2.19, "guest_Hirshfeld_moment_muB": 0.0, "segregation_energy_eV": -1.18}, "rev-vdW-DF2": {"guest_Hirshfeld_moment_muB": 0.0}, "RPBE+D4": {"guest_Hirshfeld_moment_muB": 0.0}}, {"form": "interstitial, 1.7 Å from the plane", "such_places_per_nm2": 8.2, "r²SCAN+rVV10": {"nearest_site_of_the_clean_cell_A": 1.15, "guest_to_neighbours_A": {"Si": [1.68, 1.81], "Co": [1.88, 1.98]}, "guest_Voronoi_volume_A3": 12.3, "largest_move_of_the_host_A": 0.65, "guest_Bader_charge_e": -2.0, "guest_Hirshfeld_moment_muB": 0.0, "segregation_energy_eV": -0.82}}, {"form": "interstitial, 1.7 Å from the plane", "such_places_per_nm2": 8.2, "r²SCAN+rVV10": {"nearest_site_of_the_clean_cell_A": 1.16, "guest_to_neighbours_A": {"Si": [1.68, 1.81], "Co": [1.89, 1.98]}, "guest_Voronoi_volume_A3": 12.3, "largest_move_of_the_host_A": 0.65, "guest_Bader_charge_e": -2.0, "guest_Hirshfeld_moment_muB": 0.0, "segregation_energy_eV": -0.81}}, {"form": "interstitial, 1.7 Å from the plane", "such_places_per_nm2": 8.2, "r²SCAN+rVV10": {"nearest_site_of_the_clean_cell_A": 1.13, "guest_to_neighbours_A": {"Si": [1.68, 1.81], "Co": [1.88, 1.98]}, "guest_Voronoi_volume_A3": 12.3, "largest_move_of_the_host_A": 0.67, "guest_Bader_charge_e": -2.0, "guest_Hirshfeld_moment_muB": 0.0, "segregation_energy_eV": -0.79}}, {"form": "interstitial, 0.9 Å from the plane", "such_places_per_nm2": 8.2, "r²SCAN+rVV10": {"nearest_site_of_the_clean_cell_A": 1.64, "guest_to_neighbours_A": {"Si": [1.79, 1.79], "Co": [1.83]}, "guest_Voronoi_volume_A3": 13.5, "largest_move_of_the_host_A": 0.37, "guest_Bader_charge_e": -1.89, "guest_Hirshfeld_moment_muB": 0.0, "segregation_energy_eV": -0.26}}, {"form": "interstitial, 0.9 Å from the plane", "such_places_per_nm2": 8.2, "r²SCAN+rVV10": {"nearest_site_of_the_clean_cell_A": 1.66, "guest_to_neighbours_A": {"Si": [1.79, 1.79], "Co": [1.84]}, "guest_Voronoi_volume_A3": 13.6, "largest_move_of_the_host_A": 0.34, "guest_Bader_charge_e": -1.9, "guest_Hirshfeld_moment_muB": 0.0, "segregation_energy_eV": -0.26}}], "lowest_form": {"segregation_energy_eV": {"r²SCAN+rVV10": -1.18, "rev-vdW-DF2": -1.14, "RPBE+D4": -1.79}, "agreement": "The methods agree on the sign. In r²SCAN+rVV10, rev-vdW-DF2 and RPBE+D4 the interface binds the guest. They span 0.65 eV, or 36% of the largest."}, "cohesion": {"method": "The cell is parted between its two materials by 13 Å of vacuum, with a dipole correction, and relaxed. The change in the work of separation is the guest's energy on the faces less that in its lowest form at the interface (Rice and Wang's measure), so a positive one strengthens it and a negative one embrittles it. This is ideal brittle parting, with no plasticity, and it matters only as far as the guest gathers there. r²SCAN+rVV10 relaxed 5 of the potential's forms on the faces. The two materials stay joined at the cell's second interface.", "lab_check": "This sort missed its lab check, of the sign of a guest's effect on adhesion. With the guest in the lowest form that counted on either face, r²SCAN (in some cases r²SCAN+rVV10) had the right sign in 12 of 13 cases where it lowers a measured adhesion, and in 6 of 11 where it raises one (3 of 11 before we found values on oxides' faces unsound, and stopped counting them). With the guest kept on the wire's face those were 9 of 13 and 9 of 11. Most of the measurements are loose, and a bare face can be far more reactive than a real one.", "with_the_guest_on_the_face_of_the_wire": {"form": "added, 0.5 Å beyond the outermost plane of the face of CoSi2, near a site of Co, whose atom it has pushed out", "r²SCAN+rVV10": {"site_without_the_guest": {"neighbours": "7 Si at a mean 2.28 Å"}, "guest_to_the_pushed_atom_A": 3.46, "guest_off_that_site_A": 1.16, "guest_to_neighbours_A": {"Si": [1.84, 1.84, 1.84]}, "largest_move_of_the_host_but_for_the_pushed_atom_A": 0.4, "guest_Bader_charge_e": -2.2, "guest_Hirshfeld_moment_muB": 0.0, "change_in_work_function_eV": -0.1, "segregation_energy_eV": -1.2}, "rev-vdW-DF2": {"guest_Hirshfeld_moment_muB": 0.0}, "RPBE+D4": {"guest_Hirshfeld_moment_muB": 0.0}, "change_in_work_of_separation_eV_per_guest": {"r²SCAN+rVV10": -0.02, "rev-vdW-DF2": -0.01, "RPBE+D4": -0.01}, "at_this_coverage": {"r²SCAN+rVV10": {"J_m2": 0.0, "percent_of_the_clean_work": -0.7}}, "agreement": "In r²SCAN+rVV10, rev-vdW-DF2 and RPBE+D4 the value is within 0.05 eV of zero."}, "with_the_guest_on_the_face_of_the_other_material": {"form": "added, 1.7 Å beyond the outermost plane of the face of C", "r²SCAN+rVV10": {"guest_to_neighbours_A": {"C": [1.47, 1.47]}, "largest_move_of_the_host_A": 0.45, "guest_Bader_charge_e": -0.55, "guest_Hirshfeld_moment_muB": 0.76, "change_in_work_function_eV": 0.27, "segregation_energy_eV": 3.23}, "rev-vdW-DF2": {"guest_Hirshfeld_moment_muB": 0.59}, "RPBE+D4": {"guest_Hirshfeld_moment_muB": 0.6}, "change_in_work_of_separation_eV_per_guest": {"r²SCAN+rVV10": 4.4, "rev-vdW-DF2": 4.2, "RPBE+D4": 5.01}, "at_this_coverage": {"r²SCAN+rVV10": {"J_m2": 0.64, "percent_of_the_clean_work": 160.5}}, "agreement": "The methods agree on the sign. In r²SCAN+rVV10, rev-vdW-DF2 and RPBE+D4 it raises the work of this parting, which isn't the easiest. They span 0.81 eV, or 16% of the largest."}}, "structure": {"about": "The lowest form at the interface, relaxed in r²SCAN+rVV10, in Å, from the guest outwards. The interface is normal to z.", "cell": [[5.63, 9.751, 0.0], [-11.259, 0.0, 0.0], [0.0, 0.0, 20.642]], "atoms": "N 0.00 0.00 0.00; Si -1.55 -0.90 -0.40; Si 0.00 1.81 -0.31; Si 1.55 -0.90 -0.42; Si 0.00 -2.20 -1.99; Si -1.99 1.12 -1.93; Si 2.00 1.12 -1.93; C 0.74 -0.16 3.01; C -0.33 0.77 3.01; C 0.47 -1.55 2.99; Co 0.00 2.13 -2.68; C -1.67 0.30 2.99; Si 0.01 -0.07 -3.48; C 2.08 0.30 2.99; C -0.06 2.16 3.00; C -0.87 -2.02 2.97; C -1.94 -1.09 2.97; Co -1.84 -3.12 -1.08; Co 1.84 -3.12 -1.07; Co -3.64 -0.02 -1.05; Co 3.65 -0.03 -1.05; Co -1.77 3.18 -1.11; Co 1.77 3.18 -1.12; C 2.35 1.70 2.98; C 1.55 -2.48 2.97; C 1.28 2.62 2.98; C -2.74 1.23 2.98; Si 0.00 -4.31 -0.46; Si -3.75 2.20 -0.45; Si 3.76 2.20 -0.44; C 3.15 -0.63 2.98; C -1.14 3.09 2.98; C 2.89 -2.02 2.97; C -1.14 -3.41 2.96; C -2.48 2.62 2.97; Co -1.83 1.12 -4.16; Co 1.84 1.12 -4.16; C -3.28 -1.55 2.96; Si -3.78 -2.16 -1.88; Co 0.01 -2.18 -4.22; Si 3.79 -2.16 -1.88; Si 0.00 4.45 -1.82; C 1.28 -3.88 2.96; Si -1.88 -3.23 -3.40; Si 1.89 -3.24 -3.40; Si -3.75 0.01 -3.40; Si 3.76 0.01 -3.40; C -4.08 0.77 2.97; Si -1.95 3.32 -3.41; Si 1.96 3.32 -3.41; C 3.69 2.16 2.96; C 1.54 4.02 2.97; C -0.06 -4.34 2.96; C -4.35 -0.63 2.97; C 4.49 -0.16 2.97; Si -1.89 -1.06 -4.94; Si 1.90 -1.06 -4.95; C -0.87 4.48 2.96; C -2.48 -3.88 2.96; C -3.55 -2.95 2.96; Si 0.01 2.19 -5.04; Si -3.71 -4.32 -0.43; Si -5.62 -1.02 -0.41; C 4.76 1.23 2.96; C -3.55 3.55 2.96; Co 0.01 4.30 -4.12; Co -3.75 -2.15 -4.17; Co 3.76 -2.15 -4.17; Si 5.63 1.06 -1.82; Si 3.73 4.37 -1.82; C 3.96 3.55 2.95; C 2.88 4.48 2.96; C 2.35 -4.80 2.96; C -0.52 -0.59 6.30; C -0.26 0.80 6.29; C 0.55 -1.52 6.30; C -5.69 -1.09 2.97; C 1.08 1.27 6.30; Si -3.75 2.18 -4.91; Si 3.77 2.18 -4.91; Si 0.01 -4.33 -4.93; Co -5.62 -3.20 -1.09; Co 5.63 3.28 -1.08; C -1.86 -1.06 6.30; C -4.89 -3.41 2.96; C -1.33 1.73 6.30; C 1.89 -1.06 6.31; C 2.16 0.34 6.30; Si -1.87 1.11 -6.48; Si 1.89 1.11 -6.48; Si 0.01 -2.14 -6.51; C 0.28 -2.91 6.30; C -2.94 -0.13 6.30; C -2.67 1.27 6.30; C 1.35 2.66 6.29; C 6.10 1.69 2.96; Co 5.64 1.09 -4.13; C -2.13 -2.45 6.30; C -1.06 3.12 6.29; C -5.96 -2.48 2.96; Co 3.78 4.36 -4.15; C -1.06 -3.38 6.29; C 2.96 -1.98 6.30; C 3.50 0.80 6.30; C 0.28 3.59 6.30; C 5.30 4.02 2.96; Si -5.62 -3.24 -3.39; Si 5.64 3.26 -3.38; C 1.35 -3.84 6.29; C 2.69 3.12 6.30; Co -1.87 -1.05 -7.22; Si -3.76 -4.32 -4.91; Si -5.62 -1.07 -4.91; Co 1.89 -1.05 -7.23; Co 0.01 2.19 -7.26; C -4.28 -0.59 6.29; C 2.69 -3.38 6.30; C -5.16 -4.81 2.96; C -3.74 2.19 6.31; C 3.77 2.19 6.30; C 6.37 3.09 2.96; C -3.47 -2.91 6.30; C 4.30 -1.52 6.30; C 4.57 -0.13 6.29; Si -3.74 -2.14 -6.48; C -2.13 4.05 6.30; Si 0.01 4.36 -6.46; Si 3.76 -2.14 -6.48; Si 0.01 0.02 -8.01; C -1.33 -4.77 6.30; C -4.55 -1.98 6.30; C -3.47 3.59 6.30; C -5.35 0.34 6.30; C 2.96 4.52 6.30; Co -3.74 2.19 -7.21; C -7.30 -2.95 2.96; Co 0.01 -4.31 -7.22; Co 3.76 2.19 -7.21; C -3.74 -4.31 6.31; C 5.11 2.66 6.30; Si 5.64 1.11 -6.45; Si 3.77 4.36 -6.46; Si -7.54 -4.32 -0.43; Si -1.87 -3.23 -8.00; Si 1.90 -3.23 -8.00; Si -3.75 0.03 -8.00; Si 3.77 0.03 -8.00; Si -1.87 3.28 -8.00; Si 1.89 3.28 -8.00; Si 7.54 4.38 -1.82; C -5.89 -2.45 6.29; C 6.18 1.73 6.30; Co -3.75 -4.31 -7.20; Co -5.62 -1.06 -7.20; C -7.57 -4.34 2.95; C 5.37 4.05 6.29; C -5.08 -4.77 6.30; C -6.15 -3.84 6.30; Co 7.49 4.36 -4.15; Si -1.86 -1.06 -9.52; Si 1.89 -1.06 -9.52; Si 0.01 2.19 -9.52; Si 0.01 -2.14 9.70; Si -7.49 -4.32 -4.91; Si -1.87 1.11 9.70; Si 1.89 1.11 9.70; C 6.71 4.52 6.30; Co 0.01 0.03 -10.28; Si -5.62 -3.23 -8.00; Si 5.64 3.27 -7.99; Si 0.01 -4.31 -9.52; Si -3.74 2.19 -9.52; Si 3.77 2.19 -9.52; Si -3.74 -2.14 9.70; Si 3.76 -2.14 9.70; Si 0.02 4.36 9.70; C -7.49 -4.31 6.30; Si 7.52 4.36 -6.46; Co -1.86 -3.22 -10.28; Co 1.89 -3.22 -10.28; Co -3.74 0.03 -10.28; Co 3.77 0.03 -10.28; Co -1.86 3.28 -10.28; Co 1.89 3.28 -10.28; Si -3.74 -4.31 -9.52; Si -5.62 -1.06 -9.52; Co -7.49 -4.31 -7.20; Si 5.64 1.11 9.70; Si 3.76 4.36 9.70; Co -5.62 -3.22 -10.28; Co 5.64 3.28 -10.28; Si -7.49 -4.31 -9.52; Si 7.52 4.36 9.70"}, "run_times": ["r²SCAN+rVV10 stresses of the perfect crystal, for its lattice, in the DFT code (3 atoms): 8 s on 16 vCPUs (AMD EPYC).", "relaxations with the learned potential PET-MAD, which propose the guest's sites, 4 runs (96 to 192 atoms): 108 to 701 s each on 16 vCPUs (AMD EPYC).", "r²SCAN+rVV10 relaxation, 33 runs (96 to 193 atoms): 94 to 3,690 s each on 8 vCPUs (AMD EPYC, Intel Xeon).", "r²SCAN+rVV10 single point, with a search for lower electronic states, in the DFT code, 3 runs (96 to 97 atoms): 358 to 682 s each on 8 vCPUs (AMD EPYC, Intel Xeon).", "rev-vdW-DF2 stresses of the perfect crystal, for its lattice, in the DFT code (3 atoms): 11 s on 16 vCPUs (AMD EPYC).", "rev-vdW-DF2 single point, with a search for lower electronic states, in the DFT code, 2 runs (96 to 97 atoms): 294 to 296 s each on 8 vCPUs (AMD EPYC, Intel Xeon).", "RPBE+D4 stresses of the perfect crystal, for its lattice, in the DFT code (3 atoms): 8 s on 16 vCPUs (AMD EPYC).", "RPBE+D4 single point, with a search for lower electronic states, in the DFT code, 2 runs (96 to 97 atoms): 179 to 186 s each on 8 vCPUs (AMD EPYC).", "r²SCAN+rVV10 single point, with a search for lower electronic states, in the DFT code, 6 runs (192 to 193 atoms): 524 to 2,632 s each on 16 vCPUs (AMD EPYC, AMD EPYC 9755, Intel Xeon).", "r²SCAN+rVV10 single point, with a search for lower electronic states, in the DFT code, 5 runs (193 atoms): 39 to 85 s each on one H100.", "rev-vdW-DF2 single point, with a search for lower electronic states, in the DFT code, 4 runs (193 atoms): 33 to 35 s each on one H100.", "rev-vdW-DF2 single point, with a search for lower electronic states, in the DFT code, 2 runs (192 atoms): 23 to 35 s each on one H200.", "RPBE+D4 single point, with a search for lower electronic states, in the DFT code, 4 runs (193 atoms): 24 to 33 s each on one H100.", "RPBE+D4 single point, with a search for lower electronic states, in the DFT code, 2 runs (192 atoms): 22 to 28 s each on one H200.", "r²SCAN+rVV10 single point, with a search for lower electronic states, in the DFT code (192 atoms): 79 s on one H200.", "r²SCAN+rVV10 relaxation (193 atoms): 30 s on one H100.", "r²SCAN relaxation (97 atoms): 49 s on 8 vCPUs (AMD EPYC).", "r²SCAN single point, with a search for lower electronic states, in the DFT code, 2 runs (96 to 97 atoms): 340 to 343 s each on 8 vCPUs (AMD EPYC).", "r²SCAN relaxation (325 atoms): 18 s on one H100.", "r²SCAN single point, with a search for lower electronic states, in the DFT code, 2 runs (324 to 325 atoms): 81 to 93 s each on one H100."]}